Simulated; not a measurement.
{"formula": "Y2Ir3AuGa4", "space_group": "P-4m2", "property": "plasma frequency and Fermi velocity", "method": {"name": "r²SCAN", "program": "The DFT code and BoltzTraP2 26.3.1", "known_error": "In our tests on 28 metals, its plasma frequencies missed the measured ones by 13% in the median and were mostly too high, most of all in the magnets Fe and FeSn, at 1.7 and 2.6 times the measured."}, "notes": ["BoltzTraP2 interpolated the bands from 702 irreducible k-points. The sums over the Fermi surface are at 300 K, without spin–orbit coupling. The plasma frequency is Drude's, unscreened. All electrons are taken to have one mean free path λ, which isn't calculated. Correlations that make electrons heavier are left out."], "values": {"plasma_frequency_eV": 4.12, "rms_fermi_velocity_1e5_m_per_s": 4.99, "resistivity_times_mean_free_path_1e-16_ohm_m2": 15.2, "lowest_plasma_frequency_eV": 2.94, "highest_plasma_frequency_eV": 4.6, "resistivity_times_mean_free_path_along_best_axis_1e-16_ohm_m2": 12.4, "resistivity_times_mean_free_path_along_worst_axis_1e-16_ohm_m2": 27.8}, "structure": {"cell": {"a": 4.087, "c": 10.871}, "sites": [["Y", "2g", 0, 0.5, 0.2588], ["Ir", "1a", 0, 0, 0], ["Ir", "2g", 0, 0.5, 0.6368], ["Au", "1b", 0.5, 0.5, 0], ["Ga", "1c", 0.5, 0.5, 0.5], ["Ga", "1d", 0, 0, 0.5], ["Ga", "2g", 0, 0.5, 0.862]], "relaxed_in": "r²SCAN", "starting_structure": "a calculated one from the Alexandria database"}, "ground_state": {"method": "r²SCAN", "program": "dft", "energy_above_hull_meV_per_atom": 68, "magnetic_order": "none"}, "notes_on_the_results": {"notes": ["The plasma frequency is 4.60 eV in the ab plane and 2.94 along c, with a root mean square of 4.12. On their own k-mesh, these sums have 0.47 states per eV and atom at the Fermi level.", "The resistivity times λ is 12.4 × 10⁻¹⁶ Ω m² in the ab plane and 27.8 along c, with a harmonic mean of 15.2."]}, "run_times": {"this_property": ["r²SCAN single point with band energies (10 atoms, 256 k-points, bands at 50 k-points): 43 s on 4 vCPUs (Intel Xeon).", "r²SCAN single point with band energies, 6 runs (10 atoms, 256 k-points): from 9 s (bands at 126 k-points) to 55 s (bands at 320 k-points) on 16 vCPUs, summing to 3.0 min.", "BoltzTraP2, band interpolation and Boltzmann transport, 4 runs (10 atoms, 9 bands): from 5 s (126 irreducible k-points) to 8 s (702 irreducible k-points) on 4 vCPUs (Intel Xeon), summing to 27 s.", "Together these used 53 vCPU-minutes."]}}